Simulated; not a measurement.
{"material": "amorphous SiO₂/largely crystalline HfO₂ with an oxide layer of 75% Gd and 25% Ge", "family": "dipole layers between amorphous silica and largely crystalline hafnia", "design": {"dopant": "Ge", "codopant": "Gd", "share": 75}, "added_cations_1e14_per_cm2": {"Gd": 5.44, "Ge": 1.81}, "method": "Learned potentials made this structure. NEP89 quenched the two films, and PET-MAD relaxed them, and then, with every mass set to 25 u, melted the middle of the stack at 5000 K, held it at 3200 K for 4.5 ps, cooled it to 1400 K in 9 ps and then to 100 K, and relaxed it. r²SCAN in VASP at 420 eV (PAW, Γ point, dipole correction) then relaxed it for up to 12 steps, towards 0.12 eV/Å. Atoms tagged 0 stayed where the potentials put them, and those tagged 2 moved as one body. A threshold shift is the vacuum step of a blank, which is the same stack with a layer of HfO₂, less this stack's. The learned potential is poor for open 4f shells, so it melted Y in place of Gd, and only the DFT relaxation tells the two apart. There Gd is trivalent, with its 4f electrons held in the core, so their levels are left out of the gap. Our DFT code has no PAW file of Eu, Gd or Yb with 4f in the core, so VASP calculated these cells. The undoped ones are our DFT code's.", "check_against_measurements": "This method missed its check: for six elements, differences between mean shifts were 0.32 V off, where 0.25 was allowed and predicting no change gives 0.44. That supports a large change's direction, and not its size. The other quantities are unchecked. Measured with Gd alone, in other stacks: about −0.35 V from a cap of unknown dose, though +0.11 V without the gate's silicon overlayer (Caraveo-Frescas et al., Applied Physics Letters, 2012). No measured shift was compared for Ge.", "limits": "There is no silicon channel, gate metal or fixed charge, and the layer was put at the interface by hand. The potentials have no explicit long-range electrostatics. PET-MAD's energies favour large dipoles more than r²SCAN's do, so it probably exaggerates differences between layers. The slab's free faces can set its gap. The melt's height is fixed by an assumed volume for each oxide, which the added thickness mostly repeats.", "note": "This is one small glass. Its step scatters from glass to glass by 0.6 to 1.2 V, depending on the layer, so only the mean of many is a prediction. A state's shares are of its weight inside VASP's PAW spheres, and another division would give other shares.", "zero_of_the_shifts": "The blank only adds HfO₂ to HfO₂, which should shift nothing, yet its vacuum step lies 0.26 ± 0.05 V from that of the stack with no layer, for an unknown cause. So the zero of these shifts is unsure by about that much, and those from the blank were mostly more negative than the measured ones.", "threshold_shift_of_all_cells_V": {"mean": -0.382, "standard_error": 0.074, "cells": 127, "mean_from_the_stack_with_no_layer": -0.122}, "r2SCAN": {"vacuum_step_hafnia_less_silica_eV": -0.368, "slab_gap_eV": 3.694, "highest_filled_state_shares": {"O": 0.94, "Si": 0.0, "Hf": 0.06, "Gd": 0.0, "Ge": 0.0}, "lowest_empty_state_shares": {"O": 0.33, "Si": 0.02, "Hf": 0.3, "Gd": 0.22, "Ge": 0.13}, "threshold_shift_V": -1.456, "largest_force_left_eV_per_angstrom": 0.091, "dopants": {"Gd": {"effective_coordination_number": 5.3, "oxygen_bond_angstrom": 2.305, "share_of_its_oxygens_on_Si": 0.5, "share_of_its_oxygens_on_Hf": 0.54}, "Ge": {"effective_coordination_number": 4.46, "oxygen_bond_angstrom": 1.804, "share_of_its_oxygens_on_Si": 0.0, "share_of_its_oxygens_on_Hf": 0.78}}, "Si_O_Si_bridges": 42, "oxygens_on_one_Si": 12, "O_O_bonds": 0}, "structure_from_the_learned_potentials": {"cell_angstrom": [10.5, 10.5, 29.0], "elements": "O Si O O O O O O Si Si O O O Si O O O Si O O Si O O O Si Si O Si Si Si Si O O O O O O Si Si O Si O Si O O O O O Si Si O O O Si O O O Si O O Si O Si O O Si Si O O O O O Hf O O O Hf O O O O O O O O O Hf O Hf O O O O O O O Hf O O O O O Hf O Hf O O O Hf O Hf Hf Hf O O O Hf O Hf Hf O O O Hf Hf O Hf O Hf O O Hf O O O Hf O Hf Hf Hf O Hf O O Gd O Gd Gd O O O O O Gd O O Ge O Gd O Gd O O Ge O", "tags": "110000110001111101010001101100011000100010010101110001001001010101101000212111222211222212122122111221111212222212121111211221222122111112122111111111111111111111111", "positions_angstrom": [[0.677, 4.631, 11.867], [0.725, 1.246, 9.317], [7.84, 9.416, 5.665], [8.157, 5.403, 7.454], [1.144, 0.239, 5.912], [3.814, 4.537, 5.652], [8.688, 7.827, 12.439], [6.639, 0.96, 9.808], [5.002, 1.686, 6.187], [2.759, 5.348, 6.615], [5.724, 2.92, 5.441], [3.44, 10.106, 12.186], [4.88, 9.496, 10.152], [4.704, 9.145, 11.712], [5.427, 2.215, 12.726], [5.19, 4.875, 12.251], [7.448, 3.324, 8.963], [10.065, 3.754, 10.999], [1.737, 1.59, 8.034], [10.081, 6.115, 15.146], [8.158, 5.497, 5.827], [0.932, 2.723, 5.714], [3.029, 6.828, 6.033], [9.366, 4.773, 9.897], [8.614, 8.972, 11.263], [9.995, 9.21, 8.717], [7.357, 8.948, 10.205], [2.239, 4.892, 12.267], [6.322, 9.556, 6.231], [4.019, 7.942, 6.649], [8.679, 4.283, 8.505], [5.38, 5.901, 9.962], [8.994, 3.148, 12.023], [1.177, 5.092, 6.514], [6.14, 9.698, 7.849], [0.122, 8.522, 5.669], [1.263, 8.773, 12.213], [4.744, 5.787, 8.511], [5.435, 4.437, 5.896], [9.903, 0.354, 8.767], [4.546, 6.067, 11.335], [5.652, 0.36, 5.571], [0.051, 3.935, 6.292], [2.99, 5.714, 11.057], [9.838, 3.474, 7.686], [5.085, 3.04, 10.241], [8.956, 8.503, 7.705], [1.491, 0.382, 10.502], [1.776, 10.252, 11.98], [6.125, 2.372, 9.135], [4.578, 7.365, 8.086], [5.369, 8.294, 5.817], [9.338, 4.465, 5.338], [6.588, 5.78, 15.37], [8.583, 6.984, 5.427], [2.973, 9.179, 6.558], [0.285, 2.588, 10.111], [1.333, 9.26, 6.515], [5.412, 1.902, 7.732], [3.086, 3.448, 12.238], [9.041, 8.372, 6.083], [4.551, 7.544, 11.988], [1.845, 1.586, 6.414], [6.218, 7.059, 14.442], [5.596, 4.886, 7.458], [4.692, 3.336, 11.838], [6.29, 9.893, 9.443], [3.397, 1.702, 6.004], [8.504, 10.334, 12.149], [3.217, 5.222, 8.198], [0.969, 8.95, 8.072], [6.674, 5.241, 5.197], [6.466, 7.686, 23.376], [1.248, 5.924, 19.828], [10.422, 5.947, 23.75], [9.178, 5.919, 20.032], [5.071, 7.525, 19.475], [6.178, 2.637, 19.556], [2.364, 9.444, 23.797], [5.169, 9.435, 23.746], [2.682, 4.188, 21.973], [10.463, 4.199, 21.786], [6.878, 0.212, 19.094], [6.144, 5.432, 18.945], [2.364, 5.938, 23.791], [7.938, 0.689, 21.986], [6.464, 0.687, 23.373], [7.61, 9.44, 23.803], [0.194, 4.29, 19.571], [10.469, 0.69, 21.79], [9.848, 8.69, 10.234], [10.414, 2.451, 23.741], [2.688, 0.688, 21.982], [3.755, 9.21, 15.315], [5.219, 7.68, 21.788], [7.941, 7.693, 21.992], [0.334, 7.683, 19.756], [8.415, 3.933, 17.882], [7.667, 6.267, 16.466], [5.212, 4.185, 21.78], [2.358, 2.443, 23.792], [8.949, 1.648, 14.925], [4.964, 0.781, 19.643], [9.336, 9.2, 20.023], [0.337, 0.635, 14.954], [10.471, 7.704, 21.797], [8.914, 0.82, 17.525], [7.935, 4.194, 21.98], [3.802, 5.938, 22.263], [7.605, 2.44, 23.792], [9.053, 5.943, 22.276], [1.215, 4.192, 23.37], [2.338, 2.16, 17.165], [5.218, 0.682, 21.785], [4.359, 9.372, 20.073], [5.167, 5.931, 23.742], [7.943, 2.175, 18.8], [4.247, 7.835, 17.695], [7.947, 5.96, 18.427], [5.299, 3.328, 16.174], [5.163, 2.438, 23.739], [9.271, 2.685, 20.126], [1.664, 8.774, 18.849], [1.22, 7.693, 23.38], [1.215, 0.692, 23.375], [3.978, 5.949, 20.146], [3.804, 9.439, 22.268], [7.61, 5.936, 23.801], [9.048, 2.444, 22.267], [4.065, 3.522, 17.726], [10.42, 9.451, 23.761], [3.799, 2.439, 22.262], [3.792, 2.376, 20.197], [3.892, 2.204, 15.454], [6.698, 2.033, 16.864], [8.228, 9.397, 18.397], [1.354, 2.951, 18.649], [6.46, 4.188, 23.368], [2.853, 9.276, 17.363], [9.057, 9.444, 22.28], [2.689, 7.691, 21.985], [4.736, 4.111, 19.637], [1.61, 0.263, 16.464], [6.65, 0.594, 14.59], [4.418, 0.466, 14.142], [9.977, 9.335, 14.62], [0.183, 7.522, 13.47], [7.646, 1.698, 12.788], [5.8, 9.619, 12.778], [7.632, 9.514, 16.334], [5.043, 5.366, 15.884], [0.082, 5.158, 17.503], [0.816, 2.622, 15.815], [7.508, 8.888, 14.128], [3.667, 0.599, 18.005], [7.029, 7.835, 18.888], [0.255, 6.713, 16.673], [2.307, 5.879, 13.577], [9.485, 3.967, 15.879], [1.407, 0.712, 13.274], [3.762, 7.058, 15.076], [9.72, 7.639, 17.855], [1.76, 7.515, 16.23], [7.727, 0.797, 16.048], [7.08, 4.231, 15.031]]}, "structure_after_r2SCAN": {"cell_angstrom": [10.5, 10.5, 29.0], "elements": "O Si O O O O O O Si Si O O O Si O O O Si O O Si O O O Si Si O Si Si Si Si O O O O O O Si Si O Si O Si O O O O O Si Si O O O Si O O O Si O O Si O Si O O Si Si O O O O O Hf O O O Hf O O O O O O O O O Hf O Hf O O O O O O O Hf O O O O O Hf O Hf O O O Hf O Hf Hf Hf O O O Hf O Hf Hf O O O Hf Hf O Hf O Hf O O Hf O O O Hf O Hf Hf Hf O Hf O O Gd O Gd Gd O O O O O Gd O O Ge O Gd O Gd O O Ge O", "tags": "110000110001111101010001101100011000100010010101110001001001010101101000212111222211222212122122111221111212222212121111211221222122111112122111111111111111111111111", "positions_angstrom": [[0.624, 4.567, 11.846], [0.729, 1.228, 9.309], [7.84, 9.416, 5.665], [8.157, 5.403, 7.454], [1.144, 0.239, 5.912], [3.814, 4.537, 5.652], [8.664, 7.594, 12.248], [6.645, 0.917, 9.812], [5.002, 1.686, 6.187], [2.759, 5.348, 6.615], [5.724, 2.92, 5.441], [3.428, 9.965, 12.037], [4.884, 9.376, 10.051], [4.661, 8.975, 11.587], [5.344, 2.038, 12.643], [5.095, 4.714, 12.224], [7.448, 3.324, 8.963], [10.016, 3.693, 10.988], [1.737, 1.59, 8.034], [10.088, 5.796, 14.856], [8.158, 5.497, 5.827], [0.932, 2.723, 5.714], [3.029, 6.828, 6.033], [9.352, 4.75, 9.904], [8.609, 8.821, 11.177], [9.995, 9.21, 8.717], [7.379, 8.859, 10.1], [2.211, 4.707, 12.184], [6.322, 9.556, 6.231], [4.019, 7.942, 6.649], [8.679, 4.283, 8.505], [5.382, 5.833, 9.96], [8.958, 3.074, 12.011], [1.177, 5.092, 6.514], [6.14, 9.698, 7.849], [0.122, 8.522, 5.669], [1.316, 8.57, 12.01], [4.744, 5.787, 8.511], [5.435, 4.437, 5.896], [9.903, 0.354, 8.767], [4.482, 5.911, 11.299], [5.652, 0.36, 5.571], [0.051, 3.935, 6.292], [2.946, 5.524, 10.96], [9.838, 3.474, 7.686], [5.061, 2.973, 10.191], [8.956, 8.503, 7.705], [1.489, 0.314, 10.439], [1.771, 10.077, 11.863], [6.141, 2.34, 9.126], [4.578, 7.365, 8.086], [5.369, 8.294, 5.817], [9.338, 4.465, 5.338], [6.61, 5.382, 15.046], [8.583, 6.984, 5.427], [2.973, 9.179, 6.558], [0.271, 2.554, 10.102], [1.333, 9.26, 6.515], [5.412, 1.902, 7.732], [3.006, 3.25, 12.118], [9.041, 8.372, 6.083], [4.426, 7.4, 11.898], [1.845, 1.586, 6.414], [6.247, 6.701, 14.181], [5.596, 4.886, 7.458], [4.623, 3.174, 11.781], [6.302, 9.845, 9.428], [3.397, 1.702, 6.004], [8.501, 10.147, 12.095], [3.217, 5.222, 8.198], [0.969, 8.95, 8.072], [6.674, 5.241, 5.197], [6.475, 7.317, 23.038], [1.231, 5.576, 19.532], [10.431, 5.579, 23.412], [9.163, 5.575, 19.718], [5.066, 7.145, 19.154], [6.205, 2.293, 19.297], [2.373, 9.075, 23.459], [5.178, 9.066, 23.408], [2.692, 3.819, 21.635], [10.472, 3.83, 21.448], [6.904, -0.123, 18.818], [6.146, 5.076, 18.621], [2.374, 5.569, 23.453], [7.948, 0.32, 21.648], [6.474, 0.318, 23.035], [7.62, 9.071, 23.465], [0.17, 3.951, 19.259], [10.478, 0.322, 21.452], [9.881, 8.621, 10.192], [10.424, 2.082, 23.402], [2.697, 0.32, 21.644], [3.752, 8.928, 15.173], [5.228, 7.312, 21.45], [7.95, 7.324, 21.654], [0.313, 7.312, 19.455], [8.473, 3.588, 17.66], [7.725, 5.802, 16.144], [5.221, 3.816, 21.442], [2.368, 2.074, 23.454], [8.921, 1.334, 14.724], [5.004, 0.436, 19.352], [9.323, 8.838, 19.741], [0.296, 0.329, 14.833], [10.48, 7.336, 21.459], [8.938, 0.484, 17.265], [7.944, 3.826, 21.642], [3.812, 5.569, 21.925], [7.615, 2.071, 23.454], [9.062, 5.574, 21.938], [1.224, 3.823, 23.032], [2.354, 1.836, 16.929], [5.227, 0.313, 21.447], [4.364, 9.004, 19.692], [5.177, 5.562, 23.404], [7.957, 1.831, 18.546], [4.192, 7.419, 17.386], [7.941, 5.617, 18.124], [5.286, 2.998, 15.928], [5.173, 2.07, 23.401], [9.311, 2.307, 19.829], [1.647, 8.446, 18.622], [1.23, 7.324, 23.042], [1.224, 0.323, 23.036], [3.986, 5.584, 19.825], [3.813, 9.07, 21.93], [7.62, 5.568, 23.463], [9.057, 2.075, 21.928], [4.075, 3.2, 17.47], [10.43, 9.082, 23.423], [3.808, 2.07, 21.924], [3.82, 2.013, 19.875], [3.802, 1.964, 15.247], [6.687, 1.749, 16.671], [8.222, 9.042, 18.138], [1.381, 2.659, 18.385], [6.47, 3.819, 23.03], [2.858, 8.984, 17.19], [9.066, 9.075, 21.942], [2.698, 7.322, 21.647], [4.76, 3.754, 19.352], [1.606, -0.069, 16.288], [6.573, 0.359, 14.447], [4.342, 0.197, 14.026], [9.974, 9.023, 14.456], [0.202, 7.252, 13.233], [7.579, 1.538, 12.686], [5.796, 9.409, 12.616], [7.577, 9.204, 16.125], [5.1, 5.006, 15.657], [0.086, 4.859, 17.219], [0.812, 2.277, 15.612], [7.468, 8.598, 13.96], [3.714, 0.29, 17.716], [7.008, 7.483, 18.55], [0.222, 6.416, 16.39], [2.343, 5.657, 13.495], [9.474, 3.657, 15.595], [1.389, 0.465, 13.186], [3.766, 6.748, 15.027], [9.664, 7.317, 17.567], [1.704, 7.275, 16.003], [7.699, 0.497, 15.852], [7.055, 3.827, 14.675]]}, "run_times": ["melt and quench of 2 cells with the learned potential PET-MAD, 64 runs (165 atoms): 3,140 to 6,475 s each on 4 vCPUs (AMD EPYC, Intel Xeon).", "r²SCAN relaxation in VASP, 128 runs (165 atoms): 1,196 to 7,557 s each on 16 vCPUs (AMD EPYC, Intel Xeon).", "HSE06 single point in VASP, 4 runs (165 atoms): 1,632 to 2,377 s each on 16 vCPUs (AMD EPYC)."]}